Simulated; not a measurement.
{"property": "XPS core-level shifts at a defect", "host": "bulk 2H-WSe₂", "formula": "WSe2", "space_group": "P6_3/mmc", "defect": "O on a site of Se", "symbol": "O_Se(0)", "charge": 0, "series": ["Core-level shifts of the host's atoms around a guest on a site of Se in bulk 2H-WSe₂"], "method": "Every value is calculated by DFT, and not measured, in the plane-wave PAW program VASP 6.6.1. The cell has 120 sites, on the measured lattice (Schutte et al., Journal of Solid State Chemistry, 1987, doi:10.1016/0022-4596(87)90057-0), with one mean-value k-point, a cutoff of 410 eV and the PAW files O, Se_GW and W_sv. The start is the lowest state of this charge in an earlier search of many sites, shapes and spins, in r²SCAN and HSE06. Its relaxation is in the meta-GGA r²SCAN, as a closed shell. That state's bonds, charges and core levels are used to choose at most three atoms, within 5.5 Å of the defect. On that structure, r²SCAN, the screened hybrid HSE06 and the GGA PBEsol give each one's binding energy as the difference of two total energies (ΔSCF), without and with a whole core hole. Its electron leaves the cell, the valence electrons relax, and the atoms and the other core electrons are held. The hole has no spin, and there is no spin–orbit coupling. Such an energy holds a constant of the PAW file, so only its shift is given, from a reference in the same supercell. Our own code aligns each cell with the perfect one by its far atoms' core levels, and takes out the potential of a charged defect's images, as Kumagai and Oba's point charges (Phys. Rev. B 89, 195205) in the crystal's calculated static permittivity. Bader charges are from critic2, with the smooth valence density summed in the whole density's basins, so they can differ from all-electron ones. The warm-ups start from neutral atoms' density, which in a charged cell draws a harmless warning from VASP's mixer (BRMIX).", "definitions": "A positive shift is to a higher binding energy. It's that between two peaks of one sample, with one Fermi level, in the limit of few defects. A defect that moves the Fermi level also moves all the peaks together, which isn't counted. A charged defect's own potential is counted, with no screening by free carriers or by a nearby defect of the other sign. The initial-state part is from the Kohn–Sham core level in the ground state, and the screening part is the rest, which is negative where the electrons screen the hole better than at the reference. The final state is the one that an SCF with a closed shell reached, and there are no satellites, widths or intensities. Few atoms lie beside a dilute defect, so a shift doesn't show that its peak could be seen. A small v is a vacancy.", "lab_check": "This method missed its lab check, whose mark was a mean miss of 25%. On 36 shifts of a host's atom with one or two known bonds changed, r²SCAN's mean miss was 0.63 eV, or 56% of the measured shifts' mean size (59% in HSE06 and 52% in PBEsol). Of the 34 that were measured at 0.3 eV or more, it gave 33 the right sign and 1 almost no shift, but it gave the smaller shift of Si–H in silicon the wrong sign. All are lines of O, C, Si, Ge or As, so no metal's line was checked, and none was measured at a lone defect in a bulk crystal. They are of the same bond at a surface, at an interface or in a film, where its strain, screening and charge differ. Our shift was too large in 13 of the 14 where our defect was charged (mostly O–H), and too small in 15 of the 22 where it was neutral. On 6 shifts between two forms of a guest, mostly in heavily doped or implanted samples, r²SCAN's mean miss was 2.55 eV (89%), with every sign right. Most of that miss is from two shifts in SiO₂ between forms of opposite charge, which it made about 2.5 times too large.", "known_error": "In our tests in r²SCAN, a cell about twice as large moved 35 shifts at 16 charged defects by a mean 0.02 eV (1.5% of their mean size) and at most 0.08, and 12 shifts at 6 neutral ones by a mean 0.04 eV (6%) and at most 0.15, at a deep defect in silicon. A cutoff of 600 eV with harder PAW files for the light elements moved 20 shifts by a mean 0.01 eV (0.7%). Like atoms' core levels in the perfect cells differ by up to 0.04 eV, and mostly by under 0.01, so a shift of under 0.1 eV means little. Searching 61 defects again, with three times the random moves, found a lower state at 7 of their 183 stable charges (4%).", "notes": ["O's own line isn't given, as this defect is the reference for O's other forms in this crystal."], "lines": [{"line": "W 4f", "atom": "W4", "which": "the W whose bonds the defect changes most, or one of several such, which is on or near a site of its own, 2.1 Å from the nearest part of the defect", "neighbours_in_r²SCAN": "1 O at 2.08 Å and 5 Se at 2.52 to 2.54 Å", "Bader_charge_in_r²SCAN_e": 1.28, "against": "the line of W in the perfect crystal", "shift_eV": {"r²SCAN": 0.29, "HSE06": 0.3, "PBEsol": 0.27}, "agreement_between_methods": "The three methods agree on the sign. They span 0.03 eV, or 10% of their mean size.", "parts_in_r²SCAN_eV": {"initial_state": 0.29, "screening": 0.0}, "alignment_and_images_included_in_r²SCAN_eV": -0.06, "reference_sites_in_r²SCAN": [{"neighbours": "6 Se at 2.52 to 2.53 Å", "Bader_charge_e": 1.1}]}, {"line": "Se 3d", "atom": "Se16", "which": "of the Se at and around the defect, the one with the largest initial-state shift, which is on or near a site of its own, 4.2 Å from the nearest part of the defect", "neighbours_in_r²SCAN": "3 W at 2.52 to 2.53 Å", "Bader_charge_in_r²SCAN_e": -0.55, "against": "the line of Se in the perfect crystal", "shift_eV": {"r²SCAN": 0.07, "HSE06": 0.07, "PBEsol": 0.06}, "agreement_between_methods": "The three methods agree that it's within 0.1 eV of zero. They span 0.01 eV.", "parts_in_r²SCAN_eV": {"initial_state": 0.05, "screening": 0.02}, "alignment_and_images_included_in_r²SCAN_eV": -0.06, "reference_sites_in_r²SCAN": [{"neighbours": "3 W at 2.52 to 2.53 Å", "Bader_charge_e": -0.55}]}], "structure_in_r²SCAN": {"shape": "One O lies 0.66 Å from a 3-fold site of Se, with 3 W at 2.07 to 2.08 Å.", "largest_force_eV_per_Å": 0.02, "triplet_above_the_closed_shell_at_this_structure_and_k_point_eV": 1.35, "nearest_and_most_shifted_atoms": {"columns": "atom, x, y and z (Å from the defect's middle), Bader charge (e), and initial-state shift (eV; Se 3d and W 4f) from its own site in the perfect crystal, or for one of the defect's own atoms from its reference", "rows": ["O1 0.000 0.000 0.000 -1.11 –", "W2 -0.001 1.786 -1.057 +1.28 +0.29", "W3 1.547 -0.892 -1.057 +1.28 +0.29", "W4 -1.546 -0.893 -1.058 +1.28 +0.29", "Se5 0.001 0.001 -2.849 -0.53 +0.00", "Se6 -3.198 -0.006 0.653 -0.55 -0.03", "Se7 1.592 2.774 0.655 -0.55 -0.02", "Se8 -1.604 -2.769 0.652 -0.55 -0.03", "Se9 3.200 -0.007 0.655 -0.55 -0.02", "Se10 1.608 -2.771 0.652 -0.55 -0.03", "Se11 -1.596 2.778 0.653 -0.55 -0.03", "W12 3.265 1.885 -1.006 +1.10 +0.02", "W13 0.002 -3.771 -1.010 +1.10 +0.02", "W14 -3.265 1.886 -1.010 +1.10 +0.02", "Se15 1.624 2.840 -2.672 -0.55 +0.05", "Se16 3.271 -0.014 -2.673 -0.55 +0.05", "Se17 -3.270 -0.014 -2.676 -0.55 +0.05", "Se18 1.651 -2.826 -2.674 -0.55 +0.05", "Se19 -1.624 2.843 -2.673 -0.55 +0.05"]}, "primitive_cell_Å": ["3.2820 0.0000 0.0000", "-1.6410 2.8423 0.0000", "0.0000 0.0000 12.9600"], "supercell_matrix": [[0, -4, 0], [1, 0, 1], [-5, -3, 0]], "nearest_image_Å": 13.1}, "run_times": ["r²SCAN relaxation in VASP, with core levels and a triplet's single point (120 atoms): 1,758 s on 16 vCPUs (AMD EPYC).", "r²SCAN relaxation of the perfect cell in VASP, with core levels (120 atoms): 370 s on 16 vCPUs (AMD EPYC).", "r²SCAN single point in VASP, and its Bader charges in critic2, 2 runs (120 atoms): 210 to 467 s each on 16 vCPUs (AMD EPYC).", "r²SCAN single points without a core hole and with each, in VASP, from a semilocal warm-up, 3 runs (120 atoms): 306 to 651 s each on 16 vCPUs (AMD EPYC, Intel Xeon).", "HSE06 single point without a core hole, in VASP, from a semilocal warm-up, 2 runs (120 atoms): 1,055 to 1,777 s each on 16 vCPUs (AMD EPYC, Intel Xeon).", "HSE06 single point with a core hole, in VASP, from a semilocal warm-up, 4 runs (120 atoms): 1,050 to 1,933 s each on 16 vCPUs (AMD EPYC, Intel Xeon).", "PBEsol single points without a core hole and with each, in VASP, from a semilocal warm-up, 3 runs (120 atoms): 198 to 604 s each on 16 vCPUs (AMD EPYC).", "PBEsol single point without a core hole, in VASP, from a semilocal warm-up (120 atoms): 175 s on 16 vCPUs (AMD EPYC)."]}